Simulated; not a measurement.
{"formula": "Ba2AlTaO6", "space_group": "R-3m", "property": "band gap under pressure", "method": {"name": "r²SCAN, from cells of slightly less and more volume with the shape and atoms relaxed, at 0 K", "program": "dft", "known_error": "In our tests of r²SCAN on nine mostly stiff crystals without moments, the gap's dE/d ln V was on average 1.0 eV from the measured one and its dE/dP 7 meV per GPa, though a soft crystal's error per GPa can be many times that."}, "notes": ["The slopes leave out spin–orbit coupling, which can change them.", "The remaining notes are on the crystal's structure and ground state.", "In a wide-gap oxide of Ti, V, Nb, Ta, Mo or W, the gap in r²SCAN is typically 0 to 15% below the measured edge of absorption, by our tests."], "caution": "Some of these results are doubtful; see the notes after them.", "values": {"gap_slope_with_pressure_meV_per_GPa": 6.7, "gap_slope_with_log_volume_eV": -0.94, "least_direct_gap_slope_with_log_volume_eV": -0.94, "hydrostatic_bulk_modulus_GPa": 141}, "structure": {"cell": {"a": 5.757, "c": 28.121}, "sites": [["Ba", "6c", 0, 0, 0.1324], ["Ba", "6c", 0, 0, 0.2824], ["Al", "3a", 0, 0, 0], ["Al", "3b", 0, 0, 0.5], ["Ta", "6c", 0, 0, 0.4065], ["O", "18h", 0.1484, 0.8516, 0.4567], ["O", "18h", 0.1632, 0.8368, 0.0388]], "relaxed_in": "r²SCAN", "starting_structure": "a calculated one from the Alexandria database"}, "ground_state": {"method": "r²SCAN", "program": "dft", "energy_above_hull_meV_per_atom": 28, "band_gap_eV": 3.83, "band_gap_with_spin_orbit_eV": 3.79, "magnetic_order": "none"}, "notes_on_the_results": {"notes": ["With 2% less and more volume (steps of 0.02 in ln V), and the shape and atoms relaxed, the pressure changes by +2.95 and −2.69 GPa, which is a bulk modulus of 141 GPa. Each 1% of volume changes a by 0.36% and c by 0.28%.", "The r²SCAN gap changes by +19 meV when squeezed and by −19 meV when stretched, so dE/d ln V is −0.94 eV and dE/dP is 6.7 meV per GPa.", "The gap stays direct, so the least direct gap has nearly the same slope.", "A slope of under 1 eV in the volume is within the method's error, so even its sign is unsure.", "The remaining notes are on the crystal's structure and ground state.", "Another structure of this formula, one from Alexandria in space group Fm-3m, lies 28 meV per atom below the crystal."]}, "run_times": {"this_property": ["r²SCAN relaxation in a fixed cell, 5 runs (20 atoms, 196 k-points): from 8 s (1 step) to 14 s (6 steps) on 16 vCPUs (AMD EPYC), summing to 53 s.", "r²SCAN single point with band energies, 3 runs (20 atoms, 32 k-points): from 17 s to 23 s (both of those: bands at 20 k-points) on 4 vCPUs (Intel Xeon), summing to 59 s.", "Together these used 18 vCPU-minutes."]}}